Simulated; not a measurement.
{"formula": "Ba2LuAuO6", "space_group": "Fm-3m", "property": "Mössbauer parameters", "of": {"nucleus": "197Au"}, "method": {"name": "r²SCAN", "program": "dft", "known_error": "In our tests on ten salts, and no alloy, its splittings missed the measured ones by 0.4 mm/s on average, and by as much where they were small."}, "notes": ["The parameters are for atoms at rest. They are calculated with harder PAW data than usual. Velocities are for the γ ray of 77.3 keV.", "The values leave out spin–orbit coupling.", "The remaining notes are on the crystal's structure and ground state.", "In our tests on compounds of Rh, Ir, Pd, Pt or Au with oxygen or a halogen, the gap in r²SCAN was typically 30 to 50% narrower than HSE06's, which may itself be too wide."], "values": {"sites": {"Au": {"isomer_shift_mm_per_s": null, "quadrupole_splitting_mm_per_s": 0}}}, "structure": {"cell": {"a": 8.321}, "sites": [["Ba", "8c", 0.25, 0.25, 0.25], ["Lu", "4a", 0, 0, 0], ["Au", "4b", 0.5, 0.5, 0.5], ["O", "24e", 0.2595, 0, 0]], "relaxed_in": "r²SCAN", "starting_structure": "a calculated one from the Alexandria database"}, "ground_state": {"method": "r²SCAN", "program": "dft", "energy_above_hull_meV_per_atom": 0, "magnetic_order": "none"}, "notes_on_the_results": {"notes": ["At Au the isomer shift comes out as +1.28 mm/s.", "By Löwdin's projections, Au's d orbitals hold 8.54 electrons. These counts move charge from anions to cations, so they compare only between sites with like neighbours, and to about 0.03 electron.", "The isomer shift is against a source in Pt, from the density at the nucleus by a straight line that is fitted to the measured shifts of 12 sites. It misses those by nearly a fifth of their range, so the shift isn't given as a value."]}, "run_times": {"this_property": ["r²SCAN single point with electric field gradients (10 atoms, 7×7×7 k-mesh, 800 eV cutoff): 19 s on 4 vCPUs (Intel Xeon).", "r²SCAN single point (10 atoms, 7×7×7 k-mesh): 10 s on 4 vCPUs (Intel Xeon).", "Together these used 1.9 vCPU-minutes."]}}